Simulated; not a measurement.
{"formula": "Zn2V2O7", "space_group": "C2/m", "property": "vacancy", "of": {"defect": "O vacancy", "charge": 0}, "method": {"name": "r²SCAN supercell, relaxed in a fixed cell", "program": "dft", "known_error": "In 25 pure metals the vacancy's energy was 0.3 eV from the measured one on average and up to 1.1 eV off, and O's in twelve oxides 0.8 eV and up to 1.9; no alloy or metallic compound was checked, and of magnetic compounds only two oxides, whose O vacancies were 0.3 and 0.9 eV too high."}, "notes": ["Only the neutral defect was calculated, though in a crystal with a gap a charged one may cost less.", "An element's sites are numbered in the order in which the structure lists them.", "The remaining notes are on the crystal's structure and ground state.", "In our tests on thirteen oxides of pentavalent V, the gap in r²SCAN was from 13% narrower than the measured one to 30% wider, and more often wider."], "values": {"formation_energy_with_its_atom_put_in_its_element_eV": null, "element_as": null, "change_of_net_moment_muB": null}, "structure": {"cell": {"a": 6.576, "b": 8.436, "c": 4.98, "beta": 105.38}, "sites": [["Zn", "4g", 0, 0.3145, 0], ["V", "4i", 0.2353, 0, 0.4005], ["O", "2c", 0, 0, 0.5], ["O", "4i", 0.4223, 0, 0.7234], ["O", "8j", 0.2224, 0.1672, 0.2091]], "relaxed_in": "r²SCAN", "starting_structure": "a calculated one from the Materials Project"}, "ground_state": {"method": "r²SCAN", "program": "dft", "energy_above_hull_meV_per_atom": 23, "magnetic_order": "none"}, "notes_on_the_results": {"notes": ["Its energy isn't settled. Of the 44 atoms over 5.1 Å away, it moves 2 by more than the 0.5 Å that is allowed. The largest such move is O's 0.98 Å, so the supercell may be too small for it, or the crystal unstable. The crystal itself has a lower form, into which the defect lets it relax. With the atom put back, the supercell of 88 atoms relaxes to 4 meV per atom under the crystal, or 0.37 eV in all. There Zn has moved furthest, by 0.35 Å, and to within 0.1 Å the space group is P-1. In a supercell of 88 atoms that repeats every 10.4 Å, the calculation gave 3.50 eV for the vacancy on O3, against O₂ molecules. The vacancy is set against the supercell relaxed without it, which lies 0.37 eV under the undistorted crystal. The cell's net moment changed by 2.00 μB. A lone vacancy's energy in this crystal may be very different, so nothing here counts as a value. A learned potential (PET-OMat) finds the crystal itself ready to distort, as DFT does, so DFT started from the undistorted crystal. Other minima weren't looked for, and one may be lower.", "The remaining notes are on the crystal's structure and ground state.", "The crystal lies 23 meV per atom above another structure of this formula, one from the Materials Project in space group C2/c."]}, "run_times": {"this_property": ["The learned potential PET-OMat, relaxations of a supercell with a vacancy (87 atoms, 3 defect positions): 2.8 min on 16 vCPUs (AMD EPYC).", "r²SCAN relaxation in a fixed cell, 6 runs (9 k-points): from 49 s (87 atoms, 10 steps) to 4.7 min (87 atoms, spin-polarised, 12 steps) on 16 vCPUs (AMD EPYC), summing to 16 min.", "r²SCAN single point, 9 runs: from 24 s to 2.9 min (both of those: 87 atoms, 9 k-points, spin-polarised) on 16 vCPUs (AMD EPYC), summing to 12 min.", "r²SCAN single point, 2 runs (11 atoms): 7 s (72 k-points) and 10 s (144 k-points) on 4 vCPUs (AMD EPYC).", "Together these used 8.2 vCPU-hours.", "Its runs, timed or not, include those on the perfect crystal, but not any shared ones behind its element's energy."]}}